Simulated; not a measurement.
{"formula": "Co3Pd", "space_group": "Pm-3m", "property": "magnetic moments under pressure", "method": {"name": "r²SCAN, from cells of slightly less and more volume with the shape and atoms relaxed, at 0 K", "program": "dft", "known_error": "In our tests of r²SCAN on three strongly magnetic metals, the net moment's fall with pressure was within 12% of the measured one in two of them, but three times too small in YFe₂, and in 29 crystals whose d ln m/d ln V was 1 or more, another meta-GGA found no magnetic order in half, and typically differed by a factor of two in the rest."}, "notes": ["The remaining notes are on the crystal's structure and ground state.", "r²SCAN puts the magnetic metals Cr, Fe and Co too low in energy beside many of their compounds, so one that has been made can seem unstable, most of all where that element is among its competing phases.", "r²SCAN can give a metal moments that are too large, or that the real one lacks, and can choose the wrong order."], "caution": "Some of these results are doubtful; see the notes after them.", "values": {"log_moment_slope_with_log_volume": 0.38, "hydrostatic_bulk_modulus_GPa": 203}, "structure": {"cell": {"a": 3.635}, "sites": [["Co", "3c", 0, 0.5, 0.5], ["Pd", "1a", 0, 0, 0]], "relaxed_in": "r²SCAN", "starting_structure": "a calculated one from the Alexandria database"}, "ground_state": {"method": "r²SCAN", "program": "dft", "energy_above_hull_meV_per_atom": 56, "magnetic_order": "ferromagnetic"}, "notes_on_the_results": {"notes": ["With 2% less and more volume (steps of 0.02 in ln V), and the shape and atoms relaxed, in the same magnetic order, the pressure changes by +4.27 and −3.86 GPa, which is a bulk modulus of 203 GPa.", "The integral of the spin density's size, which is 1.75 μB per atom, changes by −0.76% when squeezed and by +0.75% when stretched, so d ln m/d ln V is 0.38. The net moment changes by −0.037 and +0.039 μB per formula unit.", "Its elastic constants give a hydrostatic bulk modulus of 189 GPa instead, so the modulus and any slopes are rough.", "The remaining notes are on the crystal's structure and ground state.", "Another structure of this formula, one built by analogy with a form of Co₃Pt, in space group P6_3/mmc, lies 32 meV per atom below the crystal."]}, "run_times": {"this_property": ["r²SCAN relaxation in a fixed cell, 3 runs (4 atoms, 4,394 k-points, spin-polarised, 1 step): 8 to 10 s each on 16 vCPUs (AMD EPYC), summing to 27 s."]}}